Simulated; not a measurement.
{"formula": "Y4SiCSb", "space_group": "Cmcm", "property": "optical response and colour of a metal", "method": {"name": "r²SCAN", "program": "dft", "known_error": "In our tests on 21 metals, its reflectance near 633 nm missed the measured one by 4 percentage points in the median, but by 19 to 28 in copper, TiN and AuAl₂, and in an earlier test by 38 in VN."}, "notes": ["The spectrum is that of independent particles, without local fields or spin–orbit coupling. The free electrons' damping isn't calculated, but taken as 0.1 eV. The transitions between bands are smeared by 0.1 eV, and their lifetimes, which would smooth peaks and dips, are left out.", "A reflectance is a flat surface's at normal incidence, and the colour is that of its mirror reflection in daylight. They and ε are means over polarisations. The film is free-standing and has that mean ε, and the sunlight is AM1.5G. The sphere is far smaller than the wavelength, and a value for a range is a mean over photon energy. The dip is the lowest clear local minimum from 390 to 750 nm, and its place is only rough.", "The lowest plasmon is taken as the first energy at which ε₁ rises through zero with an ε₂ under 2, or under 5 if that zero is sharp. The strongest peak of energy loss can lie far higher. Over 8 eV ε₁ often grazes zero, so the plasmon can be many eV wide, and another zero could have counted. Its energy hasn't been tested against measurement."], "structure": {"cell": {"a": 6.692, "b": 15.389, "c": 6.704}, "sites": [["Y", "4c", 0, 0.0817, 0.25], ["Y", "4c", 0, 0.4086, 0.25], ["Y", "8d", 0.25, 0.25, 0], ["Si", "4c", 0, 0.8857, 0.25], ["C", "4c", 0, 0.2474, 0.25], ["Sb", "4c", 0, 0.607, 0.25]], "relaxed_in": "r²SCAN", "starting_structure": "a calculated one from the Alexandria database"}, "values": {"unscreened_plasma_energy_of_free_electrons_eV": 2.42, "polarisation_of_plasmon_and_onset": "none, as they are those of the mean ε", "lowest_plasmon_eV": 14.36, "interband_onset_eV": null, "reflectance_percent": {"450 nm": 37, "550 nm": 41, "633 nm": 39, "650 nm": 39}, "permittivity_at_633_nm": {"ε1": 7.9, "ε2": 12}, "dip_in_reflectance": {"wavelength_nm": 460, "reflectance_percent": 37}, "interband_ε2": {"0.5 eV": 25, "0.75 eV": 20, "1 eV": 14, "1.25 eV": 10, "1.5 eV": 9.4, "2 eV": 12, "3 eV": 12, "5 eV": 8.2}, "colour_CIELAB": {"L*": 70, "a*": -2, "b*": 2, "C*": 3}, "sunlight_absorbed_by_an_opaque_piece_percent": 58, "daylight_through_a_10_nm_film_percent": 34, "width_of_hyperbolic_range_eV": 0.0, "absorption_of_a_small_sphere_in_water_um2_per_um3": {"400 to 700 nm": 14, "700 to 1350 nm": 7.8}, "mean_interband_ε2_from_800_to_2500_nm": 15}, "ground_state": {"method": "r²SCAN", "program": "dft", "energy_above_hull_meV_per_atom": 45, "magnetic_order": "none"}, "notes_on_the_results": {"notes": ["The free electrons' plasma energy is 2.42 eV (2.4 along a, 2.4 along b and 2.5 along c). The mean ε₁ first rises through zero at 0.99 eV, but with an ε₂ of 14 that is too damped to count as a plasmon. The lowest zero that is sharp, or has little loss, is the plasmon at 14.36 eV.", "Up to 8 eV, the mean ε₂ of the transitions between bands has a local peak of 13 at 2.2 eV. It is already over 1 at 0.3 eV, the lowest energy that is looked at, so no onset is given. A clear window, in which it stays under 1 just above the plasmon, is looked for only where the plasmon lies under 5 eV.", "At 633 nm, depending on the polarisation, it reflects 38% along a, 42% along b and 37% along c, a contrast of 5 points.", "The absorption of a small sphere of it in water has no strong, clear peak between 0.5 and 5 eV, but rises to 55 μm² per μm³ by 5 eV. The sphere's plasmon needs ε₁ near −3.5 and a small ε₂.", "From 4.61 eV to 6.08 eV, ε₁ is negative for one polarisation and positive for another, and that is the widest of several such stretches. But to count as hyperbolic it has to be larger in size than ε₂ in both, and no such range is 0.05 eV wide. Within that stretch it comes nearest at 5.60 eV, where ε is −2.3 + 7.3i along a, 1.6 + 7.6i along b and −2.2 + 6.7i along c."]}, "run_times": {"this_property": ["r²SCAN single point with independent-particle optics (14 atoms, 200 k-points, 100-point k-mesh for the optics, 205 bands, k·p interpolation between the k-points): 2.1 min on 4 vCPUs (AMD EPYC)."]}}